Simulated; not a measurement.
{"formula": "Ba3InGe", "space_group": "Fmmm", "property": "Bader charges", "method": {"name": "r²SCAN, with Bader's analysis of the density", "program": "our DFT code", "known_error": "In our tests on over 100 crystals, our DFT code's and VASP's mean charges of an element differed by 0.01 e in the median, and by about 0.3 e at most, in perchlorates, where our DFT code's match a calculation with all the electrons."}, "notes": ["Sites are numbered by element in the order of the structure's list, and are given only where an element's atoms differ by 0.05 e or more.", "A Bader charge is not an oxidation state: in a salt it's usually smaller, and in an alloy it also counts how the atoms share the space.", "Our own script averages the atoms' charges, and gives any maximum of the density on a bond between two like atoms of a non-metal or metalloid to those atoms.", "Electrons between the atoms, as in an electride, count as an atom's unless the density has a maximum there."], "caution": "The crystal's structure or ground state is in some doubt; see the notes after the results.", "structure": {"cell": {"a": 7.833, "b": 10.863, "c": 18.483}, "sites": [["Ba", "8i", 0, 0, 0.2003], ["Ba", "16m", 0, 0.1967, 0.3968], ["In", "8g", 0.1791, 0, 0], ["Ge", "8f", 0.25, 0.25, 0.25]], "relaxed_in": "r²SCAN", "starting_structure": "a calculated one from the Alexandria database"}, "values": {"mean_charges_e": {"Ba": 1.08, "In": -1.43, "Ge": -1.81}, "charges_of_unlike_sites_e": {"Ba1": 1.12, "Ba2": 1.06}, "mean_basin_volumes_Å3": {"Ba": 33.2, "In": 52.6, "Ge": 44.5}}, "ground_state": {"method": "r²SCAN", "program": "our DFT code", "energy_above_hull_meV_per_atom": 64, "magnetic_order": "ferromagnetic", "kind_of_order_is_decided_in_this_method": false}, "notes_on_the_results": {"notes": ["The remaining notes are on the crystal's structure and ground state.", "The magnetic order is undecided, since no order with opposed spins was tried. DFT often gives a metal weak moments that the real one lacks, so this one's may not be real."]}, "run_times": {"this_property": ["Our DFT code, r²SCAN single point with Bader charges (10 atoms, 240 k-points, spin-polarised): 39 s on 16 vCPUs (AMD EPYC)."]}}